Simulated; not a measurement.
{"formula": "Cu3CrSe4", "space_group": "P-43m", "property": "shifts of the vibrations at Γ with pressure", "method": {"name": "harmonic modes at Γ, from force constants by displacements in r²SCAN, in cells with 2% less and more volume, with the shape and atoms relaxed, in the same magnetic order", "program": "The DFT code, with our own scripts for the modes and their slopes", "known_error": "In our only test on a metal, Sb, the slope was nearly twice the measured one, while in 14 insulators without moments, half of 62 measured slopes, all under 10 cm⁻¹ per GPa, were met within 0.4."}, "notes": ["A Grüneisen parameter is −d ln ν/d ln V, and a slope is that times the frequency over the bulk modulus, both at zero pressure and 0 K.", "In our tests, two codes' Grüneisen parameters differed by up to 0.15 for lines above 170 cm⁻¹, and mostly by up to 0.4 for those from 90 to 150, and none under 90 was compared. For a line near 90 cm⁻¹ that pressure softens fast, they were −5.9 and −4.4.", "In our tests on 20 non-magnetic metals in r²SCAN, 1.5 times the k-points along each axis changed the highest line's Grüneisen parameter by 3% or less in 18, and by 10 and 14% in the other two.", "The k-points can move a metal's low modes far: in our tests a denser mesh raised one by half in one metal, and made a large imaginary one real in another.", "The remaining notes are on the crystal's structure and ground state.", "Without a U, r²SCAN can turn an insulating sulfide or selenide with moments into a metal, as r²SCAN did GaV₄S₈ in our tests, though most such metals had no gap in HSE06 either.", "r²SCAN can give a metal moments that are too large, or that the real one lacks, and can choose the wrong order."], "caution": "Some of these results are doubtful; see the notes after them.", "values": {"highest_mode_slope_cm-1_per_GPa": 1.2, "highest_mode_gruneisen_parameter": 0.14, "least_gruneisen_parameter_of_modes_from_50_cm-1": -0.6, "modes": [{"frequency_cm-1": 69, "symmetry": "T1", "allowed_in": "neither Raman nor infrared", "gruneisen_parameter": -0.6, "slope_cm-1_per_GPa": -1.2, "kinetic_energy_and_motion": "Cu 59%, Se 41%"}, {"frequency_cm-1": 128, "symmetry": "T2", "allowed_in": "Raman and infrared", "gruneisen_parameter": 0.7, "slope_cm-1_per_GPa": 2.5, "kinetic_energy_and_motion": "Se 62%, Cu 31%"}, {"frequency_cm-1": 157, "symmetry": "T2", "allowed_in": "Raman and infrared", "gruneisen_parameter": 1.3, "slope_cm-1_per_GPa": 5.6, "kinetic_energy_and_motion": "Cu 79%, Cr 15%; stretches Cu–Se"}, {"frequency_cm-1": 185, "symmetry": "E", "allowed_in": "Raman", "gruneisen_parameter": 1.16, "slope_cm-1_per_GPa": 5.8, "kinetic_energy_and_motion": "Se 100%"}, {"frequency_cm-1": 194, "symmetry": "T1", "allowed_in": "neither Raman nor infrared", "gruneisen_parameter": 1.96, "slope_cm-1_per_GPa": 10.2, "kinetic_energy_and_motion": "Se 59%, Cu 41%; stretches Cu–Se"}, {"frequency_cm-1": 208, "symmetry": "A1", "allowed_in": "Raman", "gruneisen_parameter": -0.03, "slope_cm-1_per_GPa": -0.1, "kinetic_energy_and_motion": "Se 100%"}, {"frequency_cm-1": 209, "symmetry": "T2", "allowed_in": "Raman and infrared", "gruneisen_parameter": 1.49, "slope_cm-1_per_GPa": 8.4, "kinetic_energy_and_motion": "Cu 52%, Se 48%; stretches Cu–Se"}, {"frequency_cm-1": 323, "symmetry": "T2", "allowed_in": "Raman and infrared", "gruneisen_parameter": 0.14, "slope_cm-1_per_GPa": 1.2, "kinetic_energy_and_motion": "Cr 68%, Se 27%; stretches Cr–Se"}], "bulk_modulus_GPa": 37}, "structure": {"cell": {"a": 5.595}, "sites": [["Cu", "3c", 0, 0.5, 0.5], ["Cr", "1b", 0.5, 0.5, 0.5], ["Se", "4e", 0.2587, 0.2587, 0.2587]], "relaxed_in": "r²SCAN", "starting_structure": "a calculated one, made by putting other elements into a structure from the Materials Project or the Crystallography Open Database and relaxing it with the learned potential PET-OMat"}, "ground_state": {"method": "r²SCAN", "program": "dft", "energy_above_hull_meV_per_atom": 45, "magnetic_order": "ferromagnetic"}, "notes_on_the_results": {"notes": ["If it's really a metal, free electrons largely hide the infrared lines.", "A separate calculation of its harmonic spectrum, by frozen waves, found no imaginary mode at its own wavevectors."]}, "run_times": {"this_property": ["r²SCAN relaxation in a fixed cell, 3 runs (8 atoms, 500 k-points, spin-polarised): from 16 s (1 step) to 23 s (3 steps) on 16 vCPUs (AMD EPYC), summing to 56 s.", "r²SCAN finite-difference Γ-point phonons with their ground state, 3 runs (8 atoms, 500 k-points, spin-polarised): 2.5 to 6.6 min each on 16 vCPUs, summing to 14 min.", "Together these used 4.0 vCPU-hours."]}}